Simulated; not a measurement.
{"material": "amorphous SiO₂/largely crystalline HfO₂ with an oxide layer of Nb, at 10.9×10¹⁴ cations/cm²", "family": "thinner and thicker dipole layers between amorphous silica and largely crystalline hafnia", "design": {"dopant": "Nb", "codopant": null, "share": 50, "cations": 12}, "added_cations_1e14_per_cm2": {"Nb": 10.88}, "method": "Learned potentials made this structure. NEP89 quenched the two films, and PET-MAD relaxed them, and then, with every mass set to 25 u, melted the middle of the stack at 5000 K, held it at 3200 K for 4.5 ps, cooled it to 1400 K in 9 ps and then to 100 K, and relaxed it. r²SCAN at 500 eV (PAW, Γ point, dipole correction) then relaxed it for up to 12 steps, towards 0.12 eV/Å. Atoms tagged 0 stayed where the potentials put them, and those tagged 2 moved as one body. The undoped stacks' and crystalline oxides' values were calculated beforehand in the DFT code, with the same PAW files. A threshold shift is the vacuum step of a blank, which is the same stack with a layer of HfO₂, less this stack's. The blank's layer has as many cations as this one. What HSE06 adds to the blank is taken from a blank with eight. No cell was tested for whether bonds still join the silica to the hafnia.", "check_against_measurements": "At this dose the method failed its check. With La, Al and Y, mean shifts from the blank were 0.37 V off, where predicting no shift gives 0.29, though the three came out in the measured order. From the stack with no layer, which wasn't the check's zero, they were 0.20 V off. The measured values were interpolated or scaled from other doses, and the other elements and quantities are unchecked at this one. No measured shift was compared for Nb.", "limits": "There is no silicon channel, gate metal or fixed charge, and the layer was put at the interface by hand. The potentials have no explicit long-range electrostatics. PET-MAD's energies favour large dipoles more than r²SCAN's do, so it probably exaggerates differences between layers. The slab's free faces can set its gap. The melt's height is fixed by an assumed volume for each oxide, which the added thickness mostly repeats.", "note": "This is one small glass. Its step scatters from glass to glass by 0.6 to 1.2 V, depending on the layer, so only the mean of many is a prediction. A state's shares are as the DFT code divides it among the atoms, and another division would give other shares.", "zero_of_the_shifts": "The blank only adds HfO₂ to HfO₂, which should shift nothing, yet its vacuum step lies 0.41 ± 0.05 V from that of the stack with no layer, for an unknown cause. So the zero of these shifts is unsure by about that much, and those from the blank were mostly more negative than the measured ones.", "threshold_shift_of_all_cells_V": {"mean": -0.447, "standard_error": 0.063, "cells": 127, "mean_from_the_stack_with_no_layer": -0.03}, "r2SCAN": {"vacuum_step_hafnia_less_silica_eV": -1.284, "slab_gap_eV": 3.041, "highest_filled_state_shares": {"O": 0.95, "Si": 0.0, "Hf": 0.05, "Nb": 0.0}, "lowest_empty_state_shares": {"O": 0.33, "Si": 0.0, "Hf": 0.05, "Nb": 0.61}, "threshold_shift_V": -0.594, "largest_force_left_eV_per_angstrom": 0.572, "dopants": {"Nb": {"effective_coordination_number": 4.79, "oxygen_bond_angstrom": 1.937, "share_of_its_oxygens_on_Si": 0.16, "share_of_its_oxygens_on_Hf": 0.61}}, "Si_O_Si_bridges": 44, "oxygens_on_one_Si": 8, "O_O_bonds": 0}, "structure_from_the_learned_potentials": {"cell_angstrom": [10.5, 10.5, 31.0], "elements": "O O O O O O Si O O O O Si O Si O O O O O O Si Si O O O Si O O Si Si O O Si O O O Si Si O O O Si O Si O Si O O O O O Si Si Si O O Si Si O Si O Si O Si O O O Si O O O Si O O O Hf O O O Hf Hf Hf O O O Hf Hf O O O O O O O O O O O Hf O O Hf O Hf O Hf O O Hf Hf O O Hf O O Hf Hf Hf O O O O O Hf Hf Hf O O O O O O Hf O O O Hf Hf O O Hf Hf O O O Nb O O Nb O O O Nb O Nb O O Nb O Nb Nb Nb O Nb O O O O Nb Nb O O O O O O O O O O O O O O Nb O", "tags": "100011010110110101000100011010111101001101001011100110001101101100100010121122221211212212122221111112212112212121122112222121111212211211122212111111111111111111111111111111111111111111", "positions_angstrom": [[0.008, 5.169, 12.888], [0.661, 9.747, 7.984], [6.392, 0.08, 5.719], [7.056, 6.276, 7.609], [9.033, 1.411, 11.575], [6.605, 4.563, 9.598], [3.548, 4.322, 8.231], [0.605, 0.622, 12.866], [1.014, 5.761, 5.361], [2.232, 8.847, 10.168], [9.481, 9.302, 12.125], [2.032, 4.522, 5.66], [3.742, 7.054, 11.409], [6.476, 9.348, 9.748], [0.21, 8.219, 5.866], [8.541, 2.11, 9.243], [8.786, 9.761, 6.709], [3.509, 5.398, 9.418], [6.623, 9.384, 8.134], [3.448, 2.837, 8.878], [7.683, 5.137, 8.54], [3.609, 8.62, 11.032], [4.848, 4.446, 7.262], [6.923, 8.059, 5.784], [3.56, 4.6, 5.008], [10.221, 6.354, 9.355], [4.871, 4.594, 11.491], [0.083, 6.417, 7.773], [1.62, 10.086, 9.291], [8.781, 2.547, 7.734], [7.522, 8.314, 10.416], [10.109, 7.812, 10.072], [3.227, 10.048, 13.902], [3.466, 9.469, 12.417], [0.452, 0.403, 5.606], [0.623, 2.969, 11.5], [10.4, 6.648, 6.162], [6.131, 1.59, 6.287], [0.633, 5.333, 10.211], [7.184, 4.699, 12.464], [1.228, 3.154, 5.211], [0.862, 4.562, 11.638], [7.602, 1.926, 6.846], [0.953, 1.858, 6.172], [8.707, 6.867, 12.188], [5.069, 4.354, 5.655], [8.738, 5.786, 9.546], [4.958, 9.033, 10.22], [2.668, 9.872, 21.063], [2.431, 1.623, 6.782], [10.278, 2.245, 7.226], [0.157, 1.41, 11.524], [7.79, 1.587, 10.583], [3.51, 1.493, 7.974], [5.62, 2.829, 5.335], [5.017, 1.381, 7.44], [8.93, 8.103, 11.183], [6.375, 4.156, 11.167], [8.871, 6.285, 5.676], [3.621, 5.487, 11.042], [0.796, 0.641, 10.22], [7.275, 6.494, 6.017], [9.563, 9.496, 20.47], [9.563, 6.374, 13.47], [2.263, 4.556, 7.272], [8.531, 4.134, 7.602], [6.934, 0.278, 10.294], [10.399, 9.663, 6.539], [6.222, 5.468, 5.262], [3.064, 0.186, 8.783], [7.681, 5.804, 18.328], [7.186, 9.444, 6.598], [5.763, 10.068, 21.077], [4.096, 10.242, 25.979], [9.313, 6.773, 20.638], [7.821, 0.094, 20.647], [9.332, 2.595, 23.978], [7.592, 7.802, 25.934], [7.598, 10.245, 25.982], [5.843, 3.843, 25.562], [2.443, 7.927, 21.825], [7.595, 1.184, 24.457], [3.71, 5.171, 18.469], [4.158, 1.409, 22.209], [4.093, 2.549, 25.929], [8.535, 9.834, 16.615], [4.098, 6.429, 24.456], [9.345, 0.065, 24.168], [4.226, 8.094, 20.333], [4.093, 4.992, 25.987], [9.592, 1.514, 20.199], [2.338, 2.589, 23.977], [0.598, 4.989, 25.992], [9.34, 7.843, 23.976], [5.847, 0.066, 24.165], [7.314, 6.538, 22.344], [4.142, 6.966, 22.431], [4.608, 2.207, 19.84], [9.227, 2.792, 21.853], [7.786, 9.031, 22.098], [1.893, 6.967, 20.126], [5.848, 9.094, 25.554], [5.841, 2.592, 23.974], [5.86, 7.998, 21.823], [7.593, 4.994, 25.991], [5.581, 3.02, 21.625], [3.005, 0.671, 16.588], [0.588, 2.547, 25.932], [9.342, 3.844, 25.566], [3.449, 7.152, 18.806], [5.847, 5.313, 24.172], [1.469, 2.825, 17.7], [7.595, 6.432, 24.462], [7.833, 1.275, 22.332], [5.554, 1.202, 15.996], [2.349, 9.091, 25.555], [0.599, 6.426, 24.459], [3.044, 3.188, 18.8], [0.143, 5.982, 18.486], [2.354, 7.838, 23.97], [7.588, 2.551, 25.935], [4.102, 7.8, 25.927], [9.346, 5.317, 24.18], [0.743, 0.211, 20.674], [4.095, 1.18, 24.454], [0.47, 5.457, 20.559], [0.609, 1.446, 22.316], [5.913, 4.575, 19.932], [6.909, 3.305, 17.808], [0.604, 7.797, 25.926], [8.694, 7.72, 17.076], [2.347, 5.311, 24.169], [9.346, 9.096, 25.56], [1.096, 10.283, 18.618], [6.732, 7.357, 20.092], [0.596, 10.238, 25.985], [7.584, 5.451, 20.612], [2.249, 2.968, 21.9], [2.034, 4.226, 20.186], [2.343, 0.063, 24.166], [0.594, 1.179, 24.459], [2.344, 3.843, 25.562], [3.985, 3.996, 22.048], [5.848, 7.842, 23.97], [7.931, 3.081, 14.801], [1.684, 9.866, 16.949], [10.473, 9.506, 16.216], [6.179, 5.213, 16.073], [4.041, 2.527, 15.2], [9.172, 4.121, 20.085], [2.408, 3.446, 15.168], [8.636, 10.071, 14.65], [4.176, 0.369, 20.375], [2.252, 1.686, 20.219], [0.681, 3.34, 16.081], [8.518, 5.859, 14.638], [0.039, 1.904, 15.369], [7.049, 7.74, 18.238], [10.367, 7.699, 14.004], [7.062, 4.475, 14.38], [10.298, 9.64, 13.852], [9.504, 8.163, 21.919], [4.279, 9.373, 14.986], [8.417, 2.582, 18.593], [6.505, 9.097, 16.668], [2.423, 4.841, 11.904], [9.421, 3.857, 17.327], [6.666, 2.573, 11.166], [5.646, 4.758, 17.786], [4.896, 10.172, 16.598], [1.788, 9.67, 14.585], [5.178, 3.571, 14.289], [5.329, 6.95, 17.891], [0.673, 6.66, 22.311], [0.297, 5.34, 15.826], [7.457, 3.899, 21.99], [2.72, 8.352, 17.352], [7.164, 1.914, 19.919], [8.7, 1.103, 17.538], [4.511, 10.302, 18.565], [4.378, 3.304, 17.111], [3.582, 1.148, 13.947], [0.662, 9.137, 22.158], [7.598, 9.472, 18.823], [9.538, 5.819, 17.102], [0.422, 3.998, 22.062]]}, "structure_after_r2SCAN": {"cell_angstrom": [10.5, 10.5, 31.0], "elements": "O O O O O O Si O O O O Si O Si O O O O O O Si Si O O O Si O O Si Si O O Si O O O Si Si O O O Si O Si O Si O O O O O Si Si Si O O Si Si O Si O Si O Si O O O Si O O O Si O O O Hf O O O Hf Hf Hf O O O Hf Hf O O O O O O O O O O O Hf O O Hf O Hf O Hf O O Hf Hf O O Hf O O Hf Hf Hf O O O O O Hf Hf Hf O O O O O O Hf O O O Hf Hf O O Hf Hf O O O Nb O O Nb O O O Nb O Nb O O Nb O Nb Nb Nb O Nb O O O O Nb Nb O O O O O O O O O O O O O O Nb O", "tags": "100011010110110101000100011010111101001101001011100110001101101100100010121122221211212212122221111112212112212121122112222121111212211211122212111111111111111111111111111111111111111111", "positions_angstrom": [[0.163, 5.13, 12.702], [0.661, 9.747, 7.984], [6.392, 0.08, 5.719], [7.056, 6.276, 7.609], [9.024, 1.22, 11.526], [6.616, 4.502, 9.56], [3.548, 4.322, 8.231], [0.701, 0.716, 12.878], [1.014, 5.761, 5.361], [2.322, 8.712, 10.014], [9.82, 9.269, 12.067], [2.032, 4.522, 5.66], [3.657, 6.952, 11.452], [6.546, 9.301, 9.737], [0.21, 8.219, 5.866], [8.538, 2.078, 9.241], [8.786, 9.761, 6.709], [3.614, 5.391, 9.415], [6.623, 9.384, 8.134], [3.448, 2.837, 8.878], [7.683, 5.137, 8.54], [3.683, 8.467, 10.887], [4.848, 4.446, 7.262], [6.923, 8.059, 5.784], [3.56, 4.6, 5.008], [10.248, 6.282, 9.333], [5.014, 4.649, 11.549], [0.083, 6.417, 7.773], [1.657, 10.009, 9.261], [8.781, 2.547, 7.734], [7.726, 8.434, 10.416], [10.241, 7.725, 10.062], [3.621, 9.982, 13.669], [3.644, 9.456, 12.162], [0.452, 0.403, 5.606], [0.528, 2.885, 11.34], [10.4, 6.648, 6.162], [6.131, 1.59, 6.287], [0.705, 5.219, 10.067], [7.456, 4.696, 12.3], [1.228, 3.154, 5.211], [0.938, 4.431, 11.471], [7.602, 1.926, 6.846], [0.953, 1.858, 6.172], [8.838, 6.922, 12.214], [5.069, 4.354, 5.655], [8.744, 5.772, 9.561], [5.086, 8.73, 10.12], [3.234, 9.745, 20.728], [2.431, 1.623, 6.782], [10.278, 2.245, 7.226], [0.148, 1.314, 11.477], [7.774, 1.522, 10.562], [3.51, 1.493, 7.974], [5.62, 2.829, 5.335], [5.017, 1.381, 7.44], [9.113, 8.121, 11.175], [6.471, 4.13, 11.138], [8.871, 6.285, 5.676], [3.693, 5.396, 11.036], [0.832, 0.499, 10.243], [7.275, 6.494, 6.017], [10.132, 9.371, 20.174], [9.83, 6.354, 13.363], [2.263, 4.556, 7.272], [8.531, 4.134, 7.602], [6.811, 0.281, 10.274], [10.399, 9.663, 6.539], [6.222, 5.468, 5.262], [3.064, 0.186, 8.783], [8.152, 5.614, 18.037], [7.186, 9.444, 6.598], [6.311, 9.888, 20.771], [4.697, 10.118, 25.672], [9.88, 6.643, 20.315], [8.38, -0.045, 20.375], [9.933, 2.472, 23.671], [8.193, 7.678, 25.627], [8.199, 10.121, 25.675], [6.444, 3.719, 25.255], [3.01, 7.788, 21.482], [8.196, 1.061, 24.15], [4.254, 5.11, 18.178], [4.783, 1.262, 21.921], [4.694, 2.426, 25.622], [9.053, 9.69, 16.52], [4.699, 6.306, 24.149], [9.946, -0.058, 23.861], [4.756, 7.911, 19.984], [4.694, 4.869, 25.68], [10.122, 1.383, 19.941], [2.939, 2.465, 23.67], [1.199, 4.865, 25.685], [9.941, 7.719, 23.669], [6.448, -0.057, 23.858], [7.937, 6.435, 22.044], [4.716, 6.852, 22.119], [5.157, 2.135, 19.585], [9.803, 2.666, 21.566], [8.359, 8.904, 21.795], [2.379, 6.914, 19.729], [6.449, 8.971, 25.247], [6.442, 2.469, 23.667], [6.427, 7.867, 21.519], [8.194, 4.87, 25.684], [6.173, 2.916, 21.368], [3.541, 0.7, 16.316], [1.189, 2.423, 25.625], [9.943, 3.72, 25.259], [3.944, 7.126, 18.431], [6.448, 5.19, 23.865], [1.93, 2.942, 17.582], [8.196, 6.309, 24.155], [8.422, 1.134, 22.051], [6.012, 1.01, 15.715], [2.95, 8.968, 25.248], [1.2, 6.303, 24.152], [3.624, 3.124, 18.569], [0.61, 5.77, 18.126], [2.955, 7.715, 23.663], [8.189, 2.427, 25.628], [4.703, 7.676, 25.62], [9.947, 5.193, 23.872], [1.307, 0.102, 20.393], [4.696, 1.057, 24.147], [1.043, 5.342, 20.196], [1.2, 1.339, 22.022], [6.45, 4.455, 19.717], [7.361, 3.136, 17.564], [1.204, 7.674, 25.619], [9.164, 7.532, 16.83], [2.948, 5.187, 23.862], [9.947, 8.972, 25.252], [1.584, 10.308, 18.337], [7.261, 7.182, 19.803], [1.197, 10.114, 25.678], [8.15, 5.315, 20.33], [2.815, 2.889, 21.625], [2.701, 4.204, 19.973], [2.944, -0.061, 23.859], [1.195, 1.055, 24.152], [2.945, 3.719, 25.255], [4.574, 3.857, 21.837], [6.449, 7.718, 23.663], [8.554, 2.969, 14.452], [2.102, 9.961, 16.629], [10.937, 9.216, 16.054], [6.642, 5.052, 15.834], [4.497, 2.328, 15.027], [9.713, 3.968, 19.754], [2.815, 3.224, 14.998], [9.041, 10.042, 14.578], [4.742, 0.291, 20.102], [2.818, 1.607, 19.952], [1.153, 3.035, 15.937], [8.9, 5.763, 14.587], [0.871, 1.258, 15.681], [7.552, 7.574, 17.95], [10.724, 7.611, 13.873], [7.507, 4.291, 14.174], [10.663, 9.583, 13.78], [10.077, 8.021, 21.61], [4.731, 9.282, 14.653], [8.88, 2.482, 18.376], [6.991, 8.955, 16.423], [2.518, 4.556, 11.743], [9.87, 3.638, 16.985], [6.712, 2.543, 11.202], [6.161, 4.654, 17.554], [5.356, 9.972, 16.327], [2.193, 9.634, 14.382], [5.7, 3.362, 14.142], [5.832, 6.848, 17.559], [1.274, 6.528, 21.974], [0.77, 5.048, 15.515], [8.063, 3.786, 21.723], [3.335, 8.516, 17.033], [7.663, 1.798, 19.722], [9.205, 0.965, 17.404], [5.068, 10.248, 18.304], [4.873, 3.185, 16.876], [4.004, 1.066, 13.68], [1.239, 8.998, 21.856], [8.13, 9.307, 18.551], [10.005, 5.612, 16.72], [0.973, 3.89, 21.718]]}, "run_times": ["melt and quench of 2 cells with the learned potential PET-MAD, 64 runs (186 atoms): 3,165 to 6,610 s each on 4 vCPUs (AMD EPYC, Intel Xeon).", "r²SCAN relaxation, 128 runs (186 atoms): 113 to 1,153 s each on 16 vCPUs (AMD EPYC, Intel Xeon).", "HSE06 single point, 4 runs (186 atoms): 591 to 1,228 s each on 16 vCPUs (AMD EPYC, Intel Xeon)."]}